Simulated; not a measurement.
{"formula": "FeCrIrO6", "space_group": "P-31c", "property": "a calculation that gave no result", "of": {"calculation": "magnetocrystalline anisotropy", "settings": {"functional": "r2SCAN", "self-consistent": false}}, "method": {"name": "magnetocrystalline anisotropy, for the crystal as relaxed in r²SCAN+U (U = 2.5 eV on Fe and 1 eV on Cr)", "program": "dft"}, "notes": ["The remaining notes are on the crystal's structure and ground state.", "The magnetic orders were compared without spin–orbit coupling, which is strong on Ir, and can change which is lowest.", "r²SCAN+U can choose the wrong magnetic order, or give one to a crystal that really has none."], "caution": "The crystal's structure or ground state is in some doubt; see the notes after the results.", "structure": {"cell": {"a": 4.92, "c": 8.798}, "sites": [["Fe", "2b", 0, 0, 0], ["Cr", "2c", "1/3", "2/3", 0.25], ["Ir", "2d", "2/3", "1/3", 0.25], ["O", "12i", 0.0012, 0.3429, 0.6285]], "relaxed_in": "r²SCAN+U (U = 2.5 eV on Fe and 1 eV on Cr)", "starting_structure": "a calculated one from the Alexandria database"}, "ground_state": {"method": "r²SCAN+U", "program": "dft", "energy_above_hull_meV_per_atom": 90, "magnetic_order": "ferrimagnetic"}, "notes_on_the_results": {"notes": ["The anisotropy is not settled, since the spins' response to spin–orbit coupling comes out unstable. An unstable response may be the method's fault, or the calculated collinear order may be no minimum.", "The remaining notes are on the crystal's structure and ground state.", "The Cr ions lie on a symmetry axis and, by a rough count from the net moment, may have their d level partly filled, and no run started from a Jahn–Teller distortion that alternates from ion to ion. So r²SCAN+U could have missed a gap that needs such a distortion, or an order of the orbitals or charges.", "The crystal comes out as a metal with its U, which suits insulators: a U favours moments, and an order of charges or orbitals that would open a gap can be missed.", "Spin–orbit coupling takes the ground state's density of states at the Fermi level from 0.11 to 0.16 per eV per atom."]}, "run_times": {"this_calculation": ["r²SCAN single point with force-theorem magnetic anisotropy, stopped by an error, 3 runs (18 atoms, 320 k-points, spin-polarised): 26 s to 1.9 min each on 16 vCPUs, summing to 3.5 min."]}}